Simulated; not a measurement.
{"series": "Scattering at the faces of W (bcc), with a thin quenched layer of TiN", "what_changes": "the face", "about": "These values are gathered from the members' own records, and the series may have further members that aren't given here. A pair of members is compared in the methods that have both. The methods disagree on it if two put it in opposite orders, each by more than any stated margin, and it's otherwise too close to tell if one is within that margin. Signs are counted likewise. A percentage is null where the mean size is within the margin. Agreement between methods doesn't show that they're right.", "quantities": [{"quantity": "drift_lost", "methods_and_checks": ["Plane-wave PAW DFT in the DFT code gave the probabilities with which the face reflects each Bloch state at the Fermi level of a half-infinite crystal into each other one. Boltzmann's equation then gave what that costs a current along the face, with the crystal's own band velocities and one mean free path for all states. Nothing is fitted. Structures were relaxed in r²SCAN (with rVV10 under a sheet), in cells about 1 nm wide, but for steps and ordered layers. A learned potential first relaxed any defects and roughness, and annealed or melted any cover that was laid at random, which may have ordered. All methods share those structures. Faces and their endings were chosen by their geometry, and not by their energies. drift_lost is 0 for a face that keeps every electron's velocity along it, and 1 for a diffuse one, and it passes 1 where electrons are turned back. One minus it is the specularity that gives a thick film the same resistivity under Fuchs' boundary condition on this crystal's own Fermi surface. That isn't the one that the free-electron formula would fit, nor the share that keeps its wavevector. The added resistivity times the thickness is for one such face on a film that is much thicker than the mean free path, and doesn't depend on that path. Both are means over the current's directions in the face, unless one is named. A point defect's cross-section is the rise in drift_lost over the flat bare face's, times the area for each defect. The atoms are frozen. Left out are roughness on scales beyond the cell, any conduction by surface states or by a covering layer itself, collisions while an electron lingers at the face, and a thin film's own quantised bands. This method missed its lab check. The main method differed from 14 measured rises in resistivity of thin single-crystal films, of 6 elemental metals, by a factor of 1.8 on average (all too low), with a guessed roughness or cover and the other face diffuse. In the one magnet it was over fourfold too low. It differed from 12 measured effects of covering or roughening a face by a factor of 2.0 on average, and on differences between one metal's covers did hardly better than predicting none. Nearly all of those measurements are from one laboratory. No compound has a firm check. Earlier calculations of scattering at faces missed too. For adsorbates in eight small cells, a cutoff of 570 eV, a thicker slab and a denser self-consistent mesh each moved drift_lost by at most 1.5%, four times the summed k-points by at most 3% (but one bare face's by 7%), and a deeper and finer relaxation by at most 6%. Cells 1.5 times as wide moved it by at most 3% for four rough faces and by +13% for an oxidised one, and raised four lone adsorbates' cross-sections by 0 to 23%. A smearing of 0.2 eV can itself change a face's reflections. Quantum wave packets, in tight-binding models fitted to DFT, were run on wide unrelaxed films 4 to 10 nm thick, with a lifetime of 15 fs. Their rise over the bulk's resistivity was the following multiple of this model's for the same finite film: 1.07 to 1.4 for rough Cu(111) and Cu(100), 1.4 to 1.6 for rough Rh(111), 1.6 to 2.4 for rough Mo(100), 0.8 to 0.9 for flat Cu(111), 1.2 to 1.3 for flat Rh(111), and 1.6 to 1.9 for flat Mo(100). On flat Cu(100) they gave a rise of 2 to 4%, where this model gives under 0.5%."], "members": [{"member": "W(110)", "note": "So thin a layer of TiN can crystallise as it cools, and its scattering then hangs on how its count of atoms fits the cell. Here one sample formed planes, of 7+14+13+11+5 atoms. Sample 1 of the layer is at least partly crystalline: in its most ordered slice of 16 heavy atoms, the strongest Bragg peak off the normal is 0.95 of the way from that of random places to a lattice's.", "r²SCAN": 0.646, "PBEsol": 0.672, "LAK": 0.637, "PBEsol+SOC": 0.689}, {"member": "W(100)", "note": "In this cell the flat bare face is reconstructed, with its outermost atoms 0.27 Å rms off the crystal's period. It may differ in another cell or when warm. So thin a layer of TiN can crystallise as it cools, and its scattering then hangs on how its count of atoms fits the cell. Here each sample formed planes, of 7+28+28+7 or 8+28+30+4 atoms. Sample 1 of the layer is at least partly crystalline: in its most ordered slice of 16 heavy atoms, the strongest Bragg peak off the normal is 0.95 of the way from that of random places to a lattice's. Sample 2 of the layer is at least partly crystalline: in its most ordered slice of 16 heavy atoms, the strongest Bragg peak off the normal is 0.94 of the way from that of random places to a lattice's. Its own record has a further doubt.", "r²SCAN": 0.751, "PBEsol": 0.761, "LAK": 0.774, "PBEsol+SOC": 0.72}], "agreement": {"margin": 0.02, "all methods": {"on_each_member's_sign": {"agree": 2, "disagree": 0}, "on_each_pair's_order": {"agree": 1, "disagree": 0}}, "PBEsol against r²SCAN": {"on_each_member's_sign": {"agree": 2, "disagree": 0}, "on_each_pair's_order": {"agree": 1, "disagree": 0}, "mean_difference": 0.018, "mean_absolute_difference_as_percent_of_the_mean_size": 2.6, "mean_absolute_difference_in_changes_between_members_as_percent_of_their_mean_size": 15.2}, "LAK against r²SCAN": {"on_each_member's_sign": {"agree": 2, "disagree": 0}, "on_each_pair's_order": {"agree": 1, "disagree": 0}, "mean_difference": 0.007, "mean_absolute_difference_as_percent_of_the_mean_size": 2.3, "mean_absolute_difference_in_changes_between_members_as_percent_of_their_mean_size": 30.5}, "PBEsol+SOC against r²SCAN": {"on_each_member's_sign": {"agree": 2, "disagree": 0}, "on_each_pair's_order": {"agree": 1, "disagree": 0}, "mean_difference": 0.006, "mean_absolute_difference_as_percent_of_the_mean_size": 5.3, "mean_absolute_difference_in_changes_between_members_as_percent_of_their_mean_size": 70.5}}}, {"quantity": "one face's added resistivity times the film's thickness, in µΩ cm nm", "methods_and_checks": ["Plane-wave PAW DFT in the DFT code gave the probabilities with which the face reflects each Bloch state at the Fermi level of a half-infinite crystal into each other one. Boltzmann's equation then gave what that costs a current along the face, with the crystal's own band velocities and one mean free path for all states. Nothing is fitted. Structures were relaxed in r²SCAN (with rVV10 under a sheet), in cells about 1 nm wide, but for steps and ordered layers. A learned potential first relaxed any defects and roughness, and annealed or melted any cover that was laid at random, which may have ordered. All methods share those structures. Faces and their endings were chosen by their geometry, and not by their energies. drift_lost is 0 for a face that keeps every electron's velocity along it, and 1 for a diffuse one, and it passes 1 where electrons are turned back. One minus it is the specularity that gives a thick film the same resistivity under Fuchs' boundary condition on this crystal's own Fermi surface. That isn't the one that the free-electron formula would fit, nor the share that keeps its wavevector. The added resistivity times the thickness is for one such face on a film that is much thicker than the mean free path, and doesn't depend on that path. Both are means over the current's directions in the face, unless one is named. A point defect's cross-section is the rise in drift_lost over the flat bare face's, times the area for each defect. The atoms are frozen. Left out are roughness on scales beyond the cell, any conduction by surface states or by a covering layer itself, collisions while an electron lingers at the face, and a thin film's own quantised bands. This method missed its lab check. The main method differed from 14 measured rises in resistivity of thin single-crystal films, of 6 elemental metals, by a factor of 1.8 on average (all too low), with a guessed roughness or cover and the other face diffuse. In the one magnet it was over fourfold too low. It differed from 12 measured effects of covering or roughening a face by a factor of 2.0 on average, and on differences between one metal's covers did hardly better than predicting none. Nearly all of those measurements are from one laboratory. No compound has a firm check. Earlier calculations of scattering at faces missed too. For adsorbates in eight small cells, a cutoff of 570 eV, a thicker slab and a denser self-consistent mesh each moved drift_lost by at most 1.5%, four times the summed k-points by at most 3% (but one bare face's by 7%), and a deeper and finer relaxation by at most 6%. Cells 1.5 times as wide moved it by at most 3% for four rough faces and by +13% for an oxidised one, and raised four lone adsorbates' cross-sections by 0 to 23%. A smearing of 0.2 eV can itself change a face's reflections. Quantum wave packets, in tight-binding models fitted to DFT, were run on wide unrelaxed films 4 to 10 nm thick, with a lifetime of 15 fs. Their rise over the bulk's resistivity was the following multiple of this model's for the same finite film: 1.07 to 1.4 for rough Cu(111) and Cu(100), 1.4 to 1.6 for rough Rh(111), 1.6 to 2.4 for rough Mo(100), 0.8 to 0.9 for flat Cu(111), 1.2 to 1.3 for flat Rh(111), and 1.6 to 1.9 for flat Mo(100). On flat Cu(100) they gave a rise of 2 to 4%, where this model gives under 0.5%."], "members": [{"member": "W(110)", "note": "So thin a layer of TiN can crystallise as it cools, and its scattering then hangs on how its count of atoms fits the cell. Here one sample formed planes, of 7+14+13+11+5 atoms. Sample 1 of the layer is at least partly crystalline: in its most ordered slice of 16 heavy atoms, the strongest Bragg peak off the normal is 0.95 of the way from that of random places to a lattice's.", "r²SCAN": 9.39, "PBEsol": 9.02, "LAK": 10.4, "PBEsol+SOC": 10.86}, {"member": "W(100)", "note": "In this cell the flat bare face is reconstructed, with its outermost atoms 0.27 Å rms off the crystal's period. It may differ in another cell or when warm. So thin a layer of TiN can crystallise as it cools, and its scattering then hangs on how its count of atoms fits the cell. Here each sample formed planes, of 7+28+28+7 or 8+28+30+4 atoms. Sample 1 of the layer is at least partly crystalline: in its most ordered slice of 16 heavy atoms, the strongest Bragg peak off the normal is 0.95 of the way from that of random places to a lattice's. Sample 2 of the layer is at least partly crystalline: in its most ordered slice of 16 heavy atoms, the strongest Bragg peak off the normal is 0.94 of the way from that of random places to a lattice's. Its own record has a further doubt.", "r²SCAN": 14.6, "PBEsol": 13.17, "LAK": 17.74, "PBEsol+SOC": 14.55}], "agreement": {"margin": 0.3, "all methods": {"on_each_member's_sign": {"agree": 2, "disagree": 0}, "on_each_pair's_order": {"agree": 1, "disagree": 0}}, "PBEsol against r²SCAN": {"on_each_member's_sign": {"agree": 2, "disagree": 0}, "on_each_pair's_order": {"agree": 1, "disagree": 0}, "mean_difference": -0.9, "mean_absolute_difference_as_percent_of_the_mean_size": 7.5, "mean_absolute_difference_in_changes_between_members_as_percent_of_their_mean_size": 20.3}, "LAK against r²SCAN": {"on_each_member's_sign": {"agree": 2, "disagree": 0}, "on_each_pair's_order": {"agree": 1, "disagree": 0}, "mean_difference": 2.07, "mean_absolute_difference_as_percent_of_the_mean_size": 17.3, "mean_absolute_difference_in_changes_between_members_as_percent_of_their_mean_size": 40.9}, "PBEsol+SOC against r²SCAN": {"on_each_member's_sign": {"agree": 2, "disagree": 0}, "on_each_pair's_order": {"agree": 1, "disagree": 0}, "mean_difference": 0.71, "mean_absolute_difference_as_percent_of_the_mean_size": 6.3, "mean_absolute_difference_in_changes_between_members_as_percent_of_their_mean_size": 29.2}}}]}